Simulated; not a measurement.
{"step": "Ni(EtCp)2* → Ni(EtCp)* + (EtCp)*", "covered_by": "(EtCp)*, 4 in the cell, or 2.4 a nm²", "abbreviations": {"EtCp": "ethylcyclopentadienyl, C7H9"}, "face": "NiAl(110)", "about": "Part of a network of reactions for the thermal atomic layer deposition of NiAl on itself. The slab was cut from the crystal at rev-vdW-DF2's lattice (a = 2.881 Å), and is 6.2 Å thick, with its lowest 50% of atoms held and Al and Ni outermost. In rev-vdW-DF2 it had the lowest surface energy of 8 endings of 5 low-index faces that aren't polar, each in its smallest cell, at chemical potentials midway between those of the film's equilibria with its two neighbouring solids. In rev-vdW-DF2's tests of this slab with Cl, CO and an adatom, a finer k-mesh than the energies' moved an energy of adsorption by up to 0.02 eV (1.2%), a wider cell (where the site was the same) by 0.01 eV (1.1%), and more held layers by 0.04 eV (2.9%), where the percentages are of those energies' mean size.", "method": "Plane-wave PAW DFT in our DFT code. rev-vdW-DF2 made the structures and vibrations, from starts that learned potentials proposed, and r²SCAN+rVV10, optB88-vdW and RPBE are single points on those structures. optB88-vdW is close kin to rev-vdW-DF2, so their agreement shows little. RPBE has no dispersion, so it binds large fragments too weakly, to the slab and to each other. A star marks what is adsorbed. Energies are electronic, with no zero-point energy unless they say so. PET-MAD ran with D3 dispersion. The slab is Al56Ni56, with its lowest 56 atoms held, in a cell of 1.64 nm² by 27.5 Å, with a dipole correction. Its k-mesh is 2×2 shifted for structures and 3×3 for energies, which are extrapolated from a Gaussian smearing of 0.2 eV. Each energy had a search for lower electronic states. rev-vdW-DF2's also tested for a magnet, and the other methods have spin only where it found one. In a bond or a structure the slab's atoms are marked (s) and the layer's (l), and z is from the slab's highest atom under the layer alone. Atoms count as bonded within 1.22 times the sum of their covalent radii plus 0.1 Å, and hollows of different stacking aren't told apart. Wavenumbers are with the slab held still, so by the reduced mass the stretch of a bond to one of its atoms is too low, by up to about half where that atom is much the lighter. The layer is held still too, so the stretch of a heavy atom's bond to one of its light atoms can be several times too low. The layer's copies are spectators, and whatever the equation names is added to them. Every structure has that same count, which stay whole on the slab but are arranged anew, and its energy is taken against the layer alone, as its own search arranged it, which needn't be the lowest way. What is added can squeeze the spectators into the rest of a small cell, which can cost more than on a wide face at this coverage. Only a metal atom that is added, bare or in a complex, may bond to spectators, and not if one of its ligands is their like. Any other bond to one counts as another species, and so as another step. Whether such a layer would form, or last at a process's temperature, isn't tested here. Each reactant and product is at its lowest found, in a cell of its own with the whole layer. But Ni(EtCp)2* was sought by landing the free molecule, so a lower form may lie behind a barrier. A path may pass through such a form, and the values still count from the given one.", "the_layer_alone_in_rev-vdW-DF2": {"copies_by_their_bonds": {"C to 1 Al; C to 1 Al and 1 Ni; C to 1 Ni (×3)": 1, "C to 1 Al; C to 1 Ni (×4)": 1, "C to 1 Al; C to 1 Ni": 1, "C to 1 Al (×2); C to 1 Ni": 1}}, "search": "The learned potential PET-MAD began 64 scans, tried tops in 112 further arrangements of the spectators, and refined the lowest. DFT tried 2 of its lowest paths, and a lower one may exist. Moves between sites, of the spectators too, are taken to be faster than the step.", "known_errors": ["Against 15 barriers of small molecules on Ru, Rh, Ir and NiAl, derived from measurements (three are those of functionals that match molecular beams, one of them RPBE), the mean absolute error was 0.41 eV (46% of the mean size) in rev-vdW-DF2, 0.50 (55%) in r²SCAN+rVV10, 0.35 (39%) in optB88-vdW and 0.16 (18%) in RPBE. On average rev-vdW-DF2 put the 7 from the gas 0.56 eV (77%) too low, the 5 splittings on the surface 0.29 eV (31%) too low and the 3 recombinations 0.28 eV (22%) too high. In rev-vdW-DF2, 29 differences between them of over 0.2 eV (0.87 on average) were 58% off, and 86% had the right sign. So rev-vdW-DF2 missed our pass mark (0.2 eV and 25%, with differences under 50% off and 85% right in sign). RPBE met it. Trends between faces are barely tested. No measured case had a halogen, a precursor or a large ligand, or was on Mo or a silicide.", "In all 26 whole reactions that were checked against tabulated enthalpies (of metal halides, carbonyls and RuO₄), all four methods put the way from the gaseous precursor to the film too far uphill, by a mean 1.6 to 1.9 eV a molecule (47% to 57% of the mean size). Their spread doesn't show this error, and how it's shared among the steps is unknown.", "That check is of clean faces. Among spectators only two values were checked, water's binding among O on Ru and CO's barrier to burning among O on Rh (with 0.44 of a layer, against the measured 0.5), and the mean absolute error was 0.18 eV (20% of the mean size) in rev-vdW-DF2, 0.33 (37%) in r²SCAN+rVV10, 0.18 (21%) in optB88-vdW and 0.27 (30%) in RPBE. These are too few for a pass.", "A lower arrangement may exist. A fragment that is no step's reactant has seldom had such a start.", "Of 161 random states and tops on covered faces, a search twice as long from another seed found one lower by over 0.1 eV for 29 (18%), by 1.12 eV at most, and only a higher one for 25. It found one for 1 of the 2 that had none.", "In 14 random cases with no spin in the narrower cells, VASP's r²SCAN+rVV10 gave the saddles' heights over their two ends within 0.008 eV of this program's on average (1.0% of their mean size), and 0.04 eV at worst."], "outcome": "The top is a saddle that was converged on DFT's forces, with a negative curvature along its mode. DFT relaxations from its two sides gave the structures before and after it. Those could stop at 0.05 eV/Å, so either may be a shelf and no true minimum. It's the highest point of a path of several stages, not all of which DFT followed. The saddle's mode hardly changes the reacting Ni–C distance, so it's mainly another motion, such as a turn, a slide or an approach to the slab.", "top_above_the_reactants_eV": {"covered": {"rev-vdW-DF2": 2.35, "r²SCAN+rVV10": 2.64, "optB88-vdW": 2.43, "RPBE": 3.98, "range": "1.63 eV, 57% of their mean size (0.29 eV without RPBE)"}, "clean": {"rev-vdW-DF2": 0.75, "r²SCAN+rVV10": 0.88, "optB88-vdW": 0.78, "RPBE": 1.16}}, "top_above_the_free_molecule_eV": {"covered": {"rev-vdW-DF2": 1.46, "r²SCAN+rVV10": 1.68, "optB88-vdW": 1.23, "RPBE": 4.63, "range": "3.40 eV, 151% of their mean size (0.45 eV without RPBE)", "signs": "agree"}, "clean": {"rev-vdW-DF2": -0.28, "r²SCAN+rVV10": -0.15, "optB88-vdW": -0.36, "RPBE": 1.34}}, "rise_of_the_top_from_the_clean_face_eV": {"rev-vdW-DF2": 1.74, "r²SCAN+rVV10": 1.83, "optB88-vdW": 1.58, "RPBE": 3.3, "range": "1.72 eV, 81% of their mean size (0.25 eV without RPBE)", "signs": "agree"}, "rates": {"about": "By transition-state theory, at kT/h over the highest in free energy of the top and the two sides, with no tunnelling, diffusion or count of equivalent paths. Where two fragments meet, a constant is per site, and is to be multiplied by both coverages. The adsorbate's atoms vibrate harmonically on a rigid slab, with imaginary modes and those under 50 cm⁻¹ raised to that, which understates the entropy of what is loosely bound. They leave out the layer's own vibrations and the entropy of its arrangements. The products apart have no energy here, so no rise to them is counted.", "°C": [200, 300, 400], "forward": {"rev-vdW-DF2_zero_point_change_to_the_top_eV": -0.11, "rev-vdW-DF2_prefactor_over_the_top_at_300_°C_per_s": "3.0e+11", "log10_rate_constant_per_s": {"rev-vdW-DF2": [-12.4, -8.2, -5.3], "r²SCAN+rVV10": [-15.5, -10.7, -7.4], "optB88-vdW": [-13.3, -8.9, -5.9], "RPBE": [-29.7, -22.5, -17.5], "range": [17.3, 14.3, 12.2], "range_without_RPBE": [3.1, 2.5, 2.1]}}, "from_the_gas": {"about": "Of an ideal gas that is trapped at every collision, and then either leaves or takes this step, on 15 sites a nm². It assumes a free way to where the path begins, which may be a ready hole in the layer, so the real chance may be orders of magnitude lower.", "collisions_per_site_and_s_at_10_Pa": [5200.0, 4700.0, 4300.0], "log10_chance_per_collision_if_the_way_in_is_free": {"rev-vdW-DF2": [-22.6, -19.9, -18.0], "r²SCAN+rVV10": [-25.0, -21.8, -19.6], "optB88-vdW": [-20.2, -17.9, -16.2], "RPBE": [-56.5, -47.8, -41.8], "range": [36.3, 29.9, 25.6], "range_without_RPBE": [4.8, 3.9, 3.4]}}}, "in_rev-vdW-DF2": {"apart": {"Ni(EtCp)2*": "it lies clear of the slab"}, "along_the_path": {"before": {"eV_against_the_top_on_the_structures_mesh": -0.23, "parting_Ni1–C12_Å": 2.17, "bonded": "C to 1 Al (×2)"}, "top": {"eV_against_the_top_on_the_structures_mesh": 0.0, "parting_Ni1–C12_Å": 2.19, "bonded": "C to 1 Al; C to 1 Al and 1 Ni; C to 1 Ni"}, "after": {"eV_against_the_top_on_the_structures_mesh": -1.29, "parting_Ni1–C12_Å": 3.89, "bonded": "Ni to 2 Al and 1 Ni; C to 1 Al; C to 1 Al and 1 Ni; H to 1 Ni"}}, "at_the_top": {"bonds_to_the_slab_Å": {"C10–Al(s)": [2.19], "C12–Ni(s)": [2.19], "C12–Al(s)": [2.3], "C14–Ni(s)": [2.35]}, "own_bonds_Å": {"C2–C6": 1.53, "C6–C9": 1.5, "C9–C10": 1.44, "Ni1–C12": 2.19, "C10–C12": 1.49, "Ni1–H13": 1.6, "C12–H13": 1.23, "Ni1–C14": 2.31, "C12–C14": 1.46, "C9–C16": 1.39, "C14–C16": 1.43, "C18–C22": 1.53, "Ni1–C25": 2.27, "C22–C25": 1.5, "Ni1–C26": 2.13, "C25–C26": 1.43, "Ni1–C28": 2.05, "C26–C28": 1.43, "Ni1–C30": 2.16, "C28–C30": 1.45, "Ni1–C32": 2.3, "C25–C32": 1.43, "C30–C32": 1.41}, "bader_charge_e": -0.97, "bader_charges_e": {"Ni1": 0.4, "C2": 0.03, "C6": 0.05, "C9": -0.01, "C10": -0.4, "C12": -0.52, "C14": -0.15, "C16": -0.05, "C18": 0.03, "C22": 0.06, "C25": -0.07, "C26": -0.12, "C28": -0.14, "C30": -0.13, "C32": -0.09}, "work_function_eV": {"the_layer_alone": 3.61, "with_it": 3.72}, "wavenumbers_cm-1": "65i 50 65 67 71 84 93 107 113 119 134 141 161 163 183 207 223 246 262 294 321 330 376 416 430 534 562 577 595 616 645 679 702 729 752 757 761 770 801 805 813 818 843 889 905 941 969 984 1015 1020 1025 1041 1043 1049 1055 1059 1090 1147 1198 1225 1227 1242 1250 1279 1293 1295 1326 1337 1359 1365 1366 1395 1411 1420 1422 1444 1445 1450 1459 1462 1490 1725 2837 2920 2942 2947 2956 2972 3008 3009 3019 3023 3060 3104 3115 3126 3130 3135 3194", "to_the_nearest_spectators_Å": ["H29–H(l) 1.88", "H15–H(l) 2.00", "H17–H(l) 2.22"], "structure_Å": "Ni1 0.00 0.00 2.58; C2 -4.69 -3.07 4.76; H3 -5.26 -2.13 4.68; H4 -5.41 -3.85 5.06; H5 -3.96 -2.95 5.57; C6 -4.01 -3.44 3.44; H7 -3.49 -4.40 3.54; H8 -4.77 -3.59 2.65; C9 -3.06 -2.41 2.90; C10 -1.91 -2.72 2.10; H11 -1.28 -3.59 2.29; C12 -1.33 -1.44 1.61; H13 -0.14 -1.44 1.90; C14 -2.23 -0.41 2.13; H15 -2.14 0.66 1.98; C16 -3.23 -1.04 2.93; H17 -4.04 -0.51 3.44; C18 -1.61 -1.49 6.52; H19 -2.50 -1.00 6.09; H20 -1.20 -0.83 7.30; H21 -1.94 -2.42 7.00; C22 -0.57 -1.78 5.43; H23 0.27 -2.36 5.87; H24 -1.02 -2.43 4.66; C25 -0.01 -0.54 4.79; C26 1.30 -0.42 4.23; H27 2.06 -1.19 4.23; C28 1.44 0.91 3.72; H29 2.35 1.36 3.36; C30 0.21 1.62 4.00; H31 0.01 2.67 3.80; C32 -0.66 0.72 4.66; H33 -1.68 0.94 4.99; Al(s) -2.30 -3.15 -0.02; Al(s) 0.11 -1.44 -0.19; Ni(s) -2.23 -0.61 -0.20; H(l) 3.71 1.59 2.07; H(l) -2.94 1.89 3.35; H(l) -6.25 -0.27 3.54"}}, "notes": ["On the clean face, the saddle's mode hardly changes the reacting Ni–C distance, so it's mainly another motion, such as a turn, a slide or an approach to the slab.", "In RPBE the reactant lies above the free molecule at this structure, so barriers and rates from that state mean little there."], "run_times": ["a search for a fragment's layers with the learned potential PET-MAD (256 atoms): 5,318 s on 16 vCPUs (AMD EPYC).", "anneals by molecular dynamics, and relaxations with a learned potential, and not DFT (176 atoms): 155 s on one shared H100.", "relaxations with a learned potential, and not DFT (176 atoms): 2 s on one shared H100.", "rev-vdW-DF2 relaxation of a slab in our DFT code, 5 runs (176 atoms): 591 to 1,099 s each on 16 vCPUs (AMD EPYC, Intel Xeon).", "rev-vdW-DF2 single point on a slab in our DFT code, with a search for lower electronic states, 3 runs (176 atoms): 96 to 670 s each on 16 vCPUs (AMD EPYC, Intel Xeon).", "a search for a fragment's poses with the learned potential PET-MAD (145 atoms): 639 s on 16 vCPUs (AMD EPYC).", "a search for a step's saddles with the learned potential PET-MAD, 2 runs (145 to 209 atoms): 3,318 to 15,113 s each on 16 vCPUs (AMD EPYC, Intel Xeon).", "a search for a fragment's poses among spectators with the learned potential PET-MAD (209 atoms): 1,790 s on 16 vCPUs (AMD EPYC).", "rev-vdW-DF2 search for a saddle and its ends in our DFT code, with the learned potential PET-MAD choosing the steps (209 atoms): 12,640 s on 16 vCPUs (AMD EPYC).", "r²SCAN+rVV10 single point on a slab in our DFT code, with a search for lower electronic states (176 atoms): 545 s on 16 vCPUs (Intel Xeon).", "optB88-vdW single point on a slab in our DFT code, with a search for lower electronic states (176 atoms): 179 s on 16 vCPUs (Intel Xeon).", "RPBE single point on a slab in our DFT code, with a search for lower electronic states (176 atoms): 76 s on 16 vCPUs (AMD EPYC).", "rev-vdW-DF2 single point on a slab in our DFT code, with a search for lower electronic states (209 atoms): 324 s on 32 vCPUs (AMD EPYC).", "r²SCAN+rVV10 single point on a slab in our DFT code, with a search for lower electronic states (209 atoms): 184 s on 32 vCPUs (AMD EPYC).", "optB88-vdW single point on a slab in our DFT code, with a search for lower electronic states (209 atoms): 72 s on 32 vCPUs (AMD EPYC).", "RPBE single point on a slab in our DFT code, with a search for lower electronic states (209 atoms): 51 s on 32 vCPUs (AMD EPYC).", "a run of our DFT code that needed more memory, 6 runs (209 atoms): 239 to 3,317 s each on 16 vCPUs (AMD EPYC, Intel Xeon).", "rev-vdW-DF2 force constants of an adsorbate by finite differences in our DFT code, 6 runs (209 atoms): 948 to 1,315 s each on 32 vCPUs (AMD EPYC)."]}